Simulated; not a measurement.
{"formula": "Ca3Pd4P4", "space_group": "Pmmm", "property": "optical response and colour of a metal", "method": {"name": "r²SCAN", "program": "dft", "known_error": "In our tests on 21 metals, its reflectance near 633 nm missed the measured one by 4 percentage points in the median, but by 19 to 28 in copper, TiN and AuAl₂, and in an earlier test by 38 in VN."}, "notes": ["The spectrum is that of independent particles, without local fields or spin–orbit coupling. The free electrons' damping isn't calculated, but taken as 0.1 eV. The transitions between bands are smeared by 0.1 eV, and their lifetimes, which would smooth peaks and dips, are left out.", "A reflectance is a flat surface's at normal incidence, and the colour is that of its mirror reflection in daylight. They and ε are means over polarisations. The film is free-standing and has that mean ε, and the sunlight is AM1.5G. The sphere is far smaller than the wavelength, and a value for a range is a mean over photon energy. The dip is the lowest clear local minimum from 390 to 750 nm, and its place is only rough.", "The lowest plasmon is taken as the first energy at which ε₁ rises through zero with an ε₂ under 2, or under 5 if that zero is sharp. The strongest peak of energy loss can lie far higher. Over 8 eV ε₁ often grazes zero, so the plasmon can be many eV wide, and another zero could have counted. Its energy hasn't been tested against measurement."], "values": {"unscreened_plasma_energy_of_free_electrons_eV": 3.14, "least_unscreened_plasma_energy_over_polarisations_eV": 2.85, "polarisation_of_plasmon_and_onset": "along b", "lowest_plasmon_eV": 15.76, "interband_onset_eV": null, "reflectance_percent": {"450 nm": 36, "550 nm": 35, "633 nm": 41, "650 nm": 43}, "permittivity_at_633_nm": {"ε1": -0.42, "ε2": 9.4}, "dip_in_reflectance": {"wavelength_nm": 500, "reflectance_percent": 32}, "interband_ε2": {"0.5 eV": 42, "0.75 eV": 26, "1 eV": 18, "1.25 eV": 17, "1.5 eV": 13, "2 eV": 8.9, "3 eV": 8.8, "5 eV": 6.2}, "plasmonic_quality_−ε1/ε2_at_633_nm": 0.04, "colour_CIELAB": {"L*": 66, "a*": 6, "b*": 0, "C*": 6}, "sunlight_absorbed_by_an_opaque_piece_percent": 54, "daylight_through_a_10_nm_film_percent": 47, "width_of_hyperbolic_range_eV": 0.0, "absorption_of_a_small_sphere_in_water_um2_per_um3": {"400 to 700 nm": 19, "700 to 1350 nm": 9.2}, "mean_interband_ε2_from_800_to_2500_nm": 22}, "structure": {"cell": {"a": 4.056, "b": 4.092, "c": 12.094}, "sites": [["Ca", "1a", 0, 0, 0], ["Ca", "2r", 0, 0.5, 0.296], ["Pd", "1c", 0, 0, 0.5], ["Pd", "1h", 0.5, 0.5, 0.5], ["Pd", "2s", 0.5, 0, 0.188], ["P", "2s", 0.5, 0, 0.3819], ["P", "2t", 0.5, 0.5, 0.0929]], "relaxed_in": "r²SCAN", "starting_structure": "a calculated one from the Open Quantum Materials Database"}, "ground_state": {"method": "r²SCAN", "program": "dft", "energy_above_hull_meV_per_atom": 0, "magnetic_order": "none"}, "notes_on_the_results": {"notes": ["The free electrons' plasma energy is 3.14 eV (2.8 along a, 3.7 along b and 2.9 along c). The plasmon is given for light polarised along b, where the crystal conducts best. That polarisation's ε₁ first rises through zero at 1.47 eV, but with an ε₂ of 15 that is too damped to count as a plasmon. The lowest zero that is sharp, or has little loss, is the plasmon at 15.76 eV.", "For light polarised along b, the ε₂ of the transitions between bands is already over 1 at 0.3 eV, the lowest energy that is looked at, so no onset is given. A clear window, in which it stays under 1 just above the plasmon, is looked for only where the plasmon lies under 5 eV.", "At 633 nm, by axis, ε is 2.5 + 5.4i along a, −3.6 + 10i along b and −0.18 + 13i along c. Depending on the polarisation, it reflects 26% along a, 51% along b and 47% along c, a contrast of 26 points by the unrounded values.", "The absorption of a small sphere of it in water has no strong, clear peak between 0.5 and 5 eV, but rises to 49 μm² per μm³ by 5 eV. The sphere's plasmon needs ε₁ near −3.5 and a small ε₂.", "From 6.97 eV to 8 eV, the highest that is looked at, ε₁ is negative for one polarisation and positive for another, and that is the widest of several such stretches. But to count as hyperbolic it has to be larger in size than ε₂ in both, and no such range is 0.05 eV wide. Within that stretch it comes nearest at 7.56 eV, where ε is 1.5 + 4.8i along a, −0.48 + 4.7i along b and −0.29 + 5.4i along c."]}, "run_times": {"this_property": ["r²SCAN single point with independent-particle optics (11 atoms, 324 k-points, 94 empty bands): 46 min on 4 vCPUs (AMD EPYC)."]}}